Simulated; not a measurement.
{"material": "ZnO/Mg₀.₃₁₂₅Cd₀.₁₂₅Zn₀.₅₆₂₅O on ZnO(0001)", "family": "junctions of wurtzite nitrides and oxides", "design": {"substrate": "ZnO", "face": "0001", "first": "ZnO", "second": "Mg0.3125Cd0.125Zn0.5625O"}, "junction": "ZnO/Mg₀.₃₁₂₅Cd₀.₁₂₅Zn₀.₅₆₂₅O on ZnO(0001)", "substrate": "ZnO", "face": "0001", "method": "VASP. Each layer is strained to the substrate's lattice and relaxed in r²SCAN+rVV10. Its band edges are HSE06's, plus the shift that spin–orbit coupling gives the valence edge in r²SCAN. A superlattice of the two, relaxed in r²SCAN, lines them up. An alloy's conduction edge is the centre of its lowest unfolded valley.", "check_against_measurements": {"summary": "Against ten measured wurtzite junctions, all with GaN or ZnO as one side, changes in the barrier for holes were worse than predicting none. That comes from ScAlN on GaN, which missed a second-hand value (Jin et al., 2020, as quoted by Lonergan et al., 2026) by 0.79 eV. Our DFT code gives the same barrier within 0.01, and the cause is unchecked. Scandium was left out of these rules after that was seen. The other nine missed by 0.07 on average, where their measured barriers average only 0.11 and none is over 0.25, so they miss the bar too. Of four barriers for electrons, two came out at about half the measured value, and one at over twice it. Larger barriers are unchecked, and the gaps weren't scored.", "properties": {"barrier for electrons": {"bar": "missed, with only four measured junctions against the six needed, which were 0.18 eV off on barriers that average 0.33", "least_change_taken_as_resolved": "0.35 eV"}, "barrier for holes": {"bar": "missed, with an error in a change of 0.25 eV, or 0.09 without one junction with scandium, where predicting no change has 0.17 and the bar is half of that", "least_change_taken_as_resolved": "0.35 eV"}}, "failed": {"barrier for holes, counting one junction with scandium, which was then left out of the family": "an error in a change of 0.25 eV, against a bar of 0.09 and 0.17 for predicting no change"}}, "limits": "The atoms are at rest and the interfaces abrupt. Each layer is taken as coherent and uniform, whether or not it could be grown so. This method's gaps are mostly too small, by up to about 0.3 eV in cubic III–V compounds, 0.5 in cubic II–VI ones and 0.9 in ZnO, so it can close a narrow gap that is really open. On this polar face the layers' polarisation gives them fields. The barriers are the steps at the interfaces, without those. An alloy's small cell can split its top valence bands without any strain, which lifts its valence edge. The small cell also mixes the valleys, so the conduction edge can lie 0.3 eV above the cell's lowest level, and is then uncertain by about 0.1. The line-up is the mean over two cuts of the alloy's cell, of which the first is shown.", "definition": "A barrier is the step in energy that a carrier meets in passing from the first layer into the second, as the mean of the superlattice's two interfaces. For electrons it is the second layer's conduction edge less the first's, and for holes the first layer's valence edge less the second's.", "barriers_eV": {"HSE06": {"electrons": 0.097, "holes": 0.111}, "HSE06 with spin–orbit coupling": {"electrons": 0.097, "holes": 0.122}}, "alignment_as_calculated": "of type I, with both carriers in the first layer, though its smaller barrier is near enough to zero for the method's error to change the type", "fields_along_0001_in_the_superlattices_layers_MV_per_cm": [1.9, -1.3], "first_layer": {"material": "ZnO", "cell": "four atoms", "unstrained_a_by_Vegards_law_A": 3.228, "mean_strain_in_plane_percent": 0.0, "strain_along_growth_axis_percent": -0.02, "mean_tensile_stress_in_plane_GPa": -0.1, "mean_bond_lengths_A": {"Zn–O": 1.97}, "band_gap_eV": {"HSE06": 2.491, "HSE06 with spin–orbit coupling": 2.472}, "HSE06_valleys_above_conduction_edge_eV": {"Γ": [-0.0], "U": [4.82, 4.82, 4.82], "M": [5.35, 5.35, 5.35], "K": [6.86]}, "r2SCAN_splitting_of_top_two_valence_bands_eV": 0.036, "structure_before_relaxing": {"cell_A": [[3.228, 0.0, 0.0], [-1.614, 2.796, 0.0], [0.0, 0.0, 5.214]], "symbols": ["Zn", "O", "Zn", "O"], "positions_A": [[0.0, 1.864, 1.304], [0.0, 1.864, 3.259], [1.614, 0.932, 3.91], [1.614, 0.932, 0.652]]}, "structure_after_relaxing": {"cell_A": [[3.228, 0.0, 0.0], [-1.614, 2.796, 0.0], [0.0, 0.0, 5.213]], "symbols": ["Zn", "O", "Zn", "O"], "positions_A": [[0.0, 1.864, 1.293], [-0.0, 1.864, 3.268], [1.614, 0.932, 3.899], [1.614, 0.932, 0.662]]}}, "second_layer": {"material": "Mg0.3125Cd0.125Zn0.5625O", "cell": "one special quasirandom structure of 32 atoms", "unstrained_a_by_Vegards_law_A": 3.276, "mean_strain_in_plane_percent": -1.47, "strain_along_growth_axis_percent": 1.03, "mean_tensile_stress_in_plane_GPa": -3.7, "mean_bond_lengths_A": {"Cd–O": 2.15, "Mg–O": 1.96, "Zn–O": 1.969}, "band_gap_eV": {"HSE06": 2.699, "HSE06 with spin–orbit coupling": 2.692}, "HSE06_valleys_above_conduction_edge_eV": {"Γ": [0.0], "U": [4.46, 4.39, 4.46], "M": [5.06, 4.97, 5.06], "K": [5.88]}, "r2SCAN_splitting_of_top_two_valence_bands_by_strain_and_the_cells_low_symmetry_eV": 0.039, "structure_before_relaxing": {"cell_A": [[6.456, 0.0, 0.0], [-3.228, 5.591, 0.0], [0.0, 0.0, 10.666]], "symbols": ["Cd", "O", "Zn", "O", "Mg", "O", "Zn", "O", "Zn", "O", "Cd", "O", "Mg", "O", "Zn", "O", "Mg", "O", "Zn", "O", "Zn", "O", "Zn", "O", "Zn", "O", "Mg", "O", "Mg", "O", "Zn", "O"], "positions_A": [[0.0, 1.864, 1.333], [0.0, 1.864, 3.333], [1.614, 0.932, 4.0], [1.614, 0.932, 0.667], [0.0, 1.864, 6.666], [0.0, 1.864, 8.666], [1.614, 0.932, 9.333], [1.614, 0.932, 6.0], [-1.614, 4.659, 1.333], [-1.614, 4.659, 3.333], [0.0, 3.727, 4.0], [0.0, 3.727, 0.667], [-1.614, 4.659, 6.666], [-1.614, 4.659, 8.666], [0.0, 3.727, 9.333], [0.0, 3.727, 6.0], [3.228, 1.864, 1.333], [3.228, 1.864, 3.333], [4.842, 0.932, 4.0], [4.842, 0.932, 0.667], [3.228, 1.864, 6.666], [3.228, 1.864, 8.666], [4.842, 0.932, 9.333], [4.842, 0.932, 6.0], [1.614, 4.659, 1.333], [1.614, 4.659, 3.333], [3.228, 3.727, 4.0], [3.228, 3.727, 0.667], [1.614, 4.659, 6.666], [1.614, 4.659, 8.666], [3.228, 3.727, 9.333], [3.228, 3.727, 6.0]]}, "structure_after_relaxing": {"cell_A": [[6.456, 0.0, 0.0], [-3.228, 5.591, 0.0], [0.0, 0.0, 10.68]], "symbols": ["Cd", "O", "Zn", "O", "Mg", "O", "Zn", "O", "Zn", "O", "Cd", "O", "Mg", "O", "Zn", "O", "Mg", "O", "Zn", "O", "Zn", "O", "Zn", "O", "Zn", "O", "Mg", "O", "Mg", "O", "Zn", "O"], "positions_A": [[-0.0, 1.851, 1.393], [-0.0, 1.753, 3.552], [1.666, 0.91, 4.074], [1.735, 0.897, 0.571], [0.0, 1.837, 6.683], [-0.0, 1.841, 8.663], [1.628, 0.924, 9.306], [1.619, 0.901, 6.051], [-1.628, 4.678, 1.259], [-1.735, 4.738, 3.23], [0.0, 3.824, 4.096], [-0.0, 3.846, 0.573], [-1.643, 4.647, 6.728], [-1.643, 4.646, 8.679], [-0.0, 3.724, 9.285], [0.0, 3.729, 6.259], [3.228, 1.851, 1.336], [3.228, 1.873, 3.328], [4.79, 0.91, 4.074], [4.72, 0.897, 0.571], [3.228, 1.884, 6.652], [3.228, 1.876, 8.626], [4.828, 0.924, 9.306], [4.837, 0.901, 6.051], [1.628, 4.678, 1.259], [1.735, 4.738, 3.23], [3.228, 3.736, 3.967], [3.228, 3.693, 0.668], [1.643, 4.647, 6.728], [1.643, 4.646, 8.679], [3.228, 3.709, 9.377], [3.228, 3.748, 5.955]]}}, "superlattice_before_relaxing": {"cell_A": [[6.456, 0.0, 0.0], [-3.228, 5.591, 0.0], [0.0, 0.0, 31.66]], "symbols": ["Zn", "O", "Zn", "O", "Zn", "O", "Zn", "O", "Zn", "O", "Zn", "O", "Zn", "O", "Zn", "O", "Zn", "O", "Zn", "O", "Zn", "O", "Zn", "O", "Zn", "O", "Zn", "O", "Zn", "O", "Zn", "O", "Zn", "O", "Zn", "O", "Zn", "O", "Zn", "O", "Zn", "O", "Zn", "O", "Zn", "O", "Zn", "O", "Cd", "O", "Zn", "O", "Mg", "O", "Zn", "O", "Zn", "O", "Cd", "O", "Mg", "O", "Zn", "O", "Mg", "O", "Zn", "O", "Zn", "O", "Zn", "O", "Zn", "O", "Mg", "O", "Mg", "O", "Zn", "O", "Cd", "O", "Zn", "O", "Zn", "O", "Cd", "O", "Mg", "O", "Zn", "O", "Zn", "O", "Mg", "O"], "positions_A": [[0.0, 1.864, 1.293], [-0.0, 1.864, 3.268], [1.614, 0.932, 3.899], [1.614, 0.932, 0.662], [0.0, 1.864, 6.506], [-0.0, 1.864, 8.481], [1.614, 0.932, 9.112], [1.614, 0.932, 5.875], [0.0, 1.864, 11.719], [-0.0, 1.864, 13.694], [1.614, 0.932, 14.325], [1.614, 0.932, 11.088], [-1.614, 4.659, 1.293], [-1.614, 4.659, 3.268], [-0.0, 3.727, 3.899], [0.0, 3.727, 0.662], [-1.614, 4.659, 6.506], [-1.614, 4.659, 8.481], [-0.0, 3.727, 9.112], [0.0, 3.727, 5.875], [-1.614, 4.659, 11.719], [-1.614, 4.659, 13.694], [-0.0, 3.727, 14.325], [0.0, 3.727, 11.088], [3.228, 1.864, 1.293], [3.228, 1.864, 3.268], [4.842, 0.932, 3.899], [4.842, 0.932, 0.662], [3.228, 1.864, 6.506], [3.228, 1.864, 8.481], [4.842, 0.932, 9.112], [4.842, 0.932, 5.875], [3.228, 1.864, 11.719], [3.228, 1.864, 13.694], [4.842, 0.932, 14.325], [4.842, 0.932, 11.088], [1.614, 4.659, 1.293], [1.614, 4.659, 3.268], [3.228, 3.727, 3.899], [3.228, 3.727, 0.662], [1.614, 4.659, 6.506], [1.614, 4.659, 8.481], [3.228, 3.727, 9.112], [3.228, 3.727, 5.875], [1.614, 4.659, 11.719], [1.614, 4.659, 13.694], [3.228, 3.727, 14.325], [3.228, 3.727, 11.088], [-0.0, 1.851, 17.032], [-0.0, 1.753, 19.191], [1.666, 0.91, 19.713], [1.735, 0.897, 16.21], [0.0, 1.837, 22.322], [-0.0, 1.841, 24.302], [1.628, 0.924, 24.945], [1.619, 0.901, 21.69], [-1.628, 4.678, 16.898], [-1.735, 4.738, 18.869], [0.0, 3.824, 19.735], [-0.0, 3.846, 16.212], [-1.643, 4.647, 22.367], [-1.643, 4.646, 24.318], [-0.0, 3.724, 24.924], [0.0, 3.729, 21.898], [3.228, 1.851, 16.975], [3.228, 1.873, 18.967], [4.79, 0.91, 19.713], [4.72, 0.897, 16.21], [3.228, 1.884, 22.291], [3.228, 1.876, 24.265], [4.828, 0.924, 24.945], [4.837, 0.901, 21.69], [1.628, 4.678, 16.898], [1.735, 4.738, 18.869], [3.228, 3.736, 19.606], [3.228, 3.693, 16.307], [1.643, 4.647, 22.367], [1.643, 4.646, 24.318], [3.228, 3.709, 25.016], [3.228, 3.748, 21.594], [-0.0, 1.851, 27.712], [-0.0, 1.753, 29.872], [1.666, 0.91, 30.393], [1.735, 0.897, 26.891], [-1.628, 4.678, 27.578], [-1.735, 4.738, 29.549], [0.0, 3.824, 30.416], [-0.0, 3.846, 26.893], [3.228, 1.851, 27.656], [3.228, 1.873, 29.647], [4.79, 0.91, 30.393], [4.72, 0.897, 26.891], [1.628, 4.678, 27.578], [1.735, 4.738, 29.549], [3.228, 3.736, 30.287], [3.228, 3.693, 26.987]]}, "superlattice_after_relaxing": {"cell_A": [[6.456, 0.0, 0.0], [-3.228, 5.591, 0.0], [0.0, 0.0, 31.66]], "symbols": ["Zn", "O", "Zn", "O", "Zn", "O", "Zn", "O", "Zn", "O", "Zn", "O", "Zn", "O", "Zn", "O", "Zn", "O", "Zn", "O", "Zn", "O", "Zn", "O", "Zn", "O", "Zn", "O", "Zn", "O", "Zn", "O", "Zn", "O", "Zn", "O", "Zn", "O", "Zn", "O", "Zn", "O", "Zn", "O", "Zn", "O", "Zn", "O", "Cd", "O", "Zn", "O", "Mg", "O", "Zn", "O", "Zn", "O", "Cd", "O", "Mg", "O", "Zn", "O", "Mg", "O", "Zn", "O", "Zn", "O", "Zn", "O", "Zn", "O", "Mg", "O", "Mg", "O", "Zn", "O", "Cd", "O", "Zn", "O", "Zn", "O", "Cd", "O", "Mg", "O", "Zn", "O", "Zn", "O", "Mg", "O"], "positions_A": [[-0.0, 1.798, 1.296], [0.0, 1.825, 3.27], [1.622, 0.923, 3.915], [1.637, 0.899, 0.651], [0.001, 1.856, 6.505], [0.001, 1.864, 8.472], [1.609, 0.93, 9.115], [1.619, 0.925, 5.88], [0.001, 1.875, 11.735], [0.0, 1.879, 13.709], [1.631, 0.937, 14.299], [1.609, 0.942, 11.083], [-1.656, 4.645, 1.349], [-1.632, 4.645, 3.306], [0.0, 3.699, 3.88], [-0.0, 3.711, 0.887], [-1.603, 4.65, 6.506], [-1.608, 4.66, 8.474], [0.001, 3.725, 9.115], [0.001, 3.713, 5.855], [-1.619, 4.665, 11.709], [-1.627, 4.662, 13.676], [0.0, 3.757, 14.312], [0.001, 3.734, 11.083], [3.228, 1.878, 1.288], [3.228, 1.858, 3.257], [4.834, 0.923, 3.915], [4.818, 0.899, 0.651], [3.229, 1.848, 6.532], [3.229, 1.859, 8.494], [4.848, 0.93, 9.115], [4.838, 0.925, 5.88], [3.229, 1.88, 11.698], [3.228, 1.889, 13.659], [4.826, 0.937, 14.299], [4.848, 0.941, 11.084], [1.656, 4.645, 1.349], [1.632, 4.645, 3.306], [3.228, 3.701, 3.952], [3.228, 3.724, 0.566], [1.604, 4.65, 6.506], [1.609, 4.66, 8.474], [3.229, 3.733, 9.098], [3.229, 3.713, 5.908], [1.62, 4.665, 11.709], [1.627, 4.662, 13.676], [3.228, 3.733, 14.346], [3.229, 3.74, 11.061], [-0.0, 1.856, 17.06], [-0.0, 1.77, 19.22], [1.668, 0.929, 19.725], [1.735, 0.9, 16.249], [-0.0, 1.834, 22.321], [-0.0, 1.84, 24.294], [1.631, 0.923, 24.923], [1.618, 0.9, 21.702], [-1.639, 4.684, 16.936], [-1.744, 4.751, 18.904], [-0.0, 3.842, 19.745], [-0.0, 3.861, 16.276], [-1.637, 4.646, 22.363], [-1.641, 4.646, 24.307], [-0.0, 3.723, 24.91], [-0.0, 3.724, 21.907], [3.228, 1.855, 16.989], [3.228, 1.893, 18.982], [4.788, 0.929, 19.724], [4.721, 0.9, 16.249], [3.228, 1.889, 22.281], [3.228, 1.879, 24.254], [4.824, 0.923, 24.923], [4.837, 0.9, 21.702], [1.639, 4.684, 16.936], [1.743, 4.751, 18.904], [3.228, 3.749, 19.629], [3.228, 3.698, 16.33], [1.637, 4.646, 22.363], [1.64, 4.646, 24.307], [3.228, 3.71, 24.99], [3.228, 3.756, 21.607], [-0.0, 1.848, 27.668], [-0.001, 1.764, 29.827], [1.663, 0.92, 30.333], [1.74, 0.895, 26.868], [-1.632, 4.675, 27.546], [-1.737, 4.741, 29.52], [-0.0, 3.828, 30.382], [-0.0, 3.849, 26.877], [3.228, 1.846, 27.621], [3.227, 1.889, 29.608], [4.792, 0.92, 30.333], [4.715, 0.895, 26.868], [1.631, 4.675, 27.546], [1.736, 4.741, 29.52], [3.228, 3.749, 30.246], [3.227, 3.686, 26.963]]}, "run_times": ["r²SCAN+rVV10 relaxation of a strained layer in VASP, 2 runs (4 to 32 atoms): 170 to 3,720 s each on 16 vCPUs (Intel Xeon).", "r²SCAN and HSE06 levels of a strained layer in VASP, 2 runs (4 to 32 atoms): 267 to 4,937 s each on 16 vCPUs (Intel Xeon).", "r²SCAN levels of a strained layer, without and with spin–orbit coupling, in VASP, 2 runs (4 to 32 atoms): 101 to 1,801 s each on 16 vCPUs (AMD EPYC, Intel Xeon).", "r²SCAN relaxation of the superlattice in VASP, 2 runs (96 atoms): 2,046 to 4,246 s each on 60 vCPUs (AMD EPYC, Intel Xeon)."]}